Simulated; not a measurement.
{"formula": "Zr5FeZn4", "space_group": "P4/mmm", "property": "magnetic moments under pressure", "method": {"name": "r²SCAN, from cells of slightly less and more volume with the shape and atoms relaxed, at 0 K", "program": "dft", "known_error": "In our tests of r²SCAN on three strongly magnetic metals, the net moment's fall with pressure was within 12% of the measured one in two of them, but three times too small in YFe₂, and in 29 crystals whose d ln m/d ln V was 1 or more, another meta-GGA found no magnetic order in half, and typically differed by a factor of two in the rest."}, "notes": ["The remaining notes are on the crystal's structure and ground state.", "r²SCAN puts the magnetic metals Cr, Fe and Co too low in energy beside many of their compounds, so one that has been made can seem unstable, most of all where that element is among its competing phases.", "r²SCAN can give a metal moments that are too large, or that the real one lacks, and can choose the wrong order."], "caution": "The crystal's structure or ground state is in some doubt; see the notes after the results.", "values": {"log_moment_slope_with_log_volume": 2.53, "hydrostatic_bulk_modulus_GPa": 113}, "structure": {"cell": {"a": 3.301, "c": 16.541}, "sites": [["Zr", "1a", 0, 0, 0], ["Zr", "2g", 0, 0, 0.2029], ["Zr", "2g", 0, 0, 0.4072], ["Fe", "1d", 0.5, 0.5, 0.5], ["Zn", "2h", 0.5, 0.5, 0.1011], ["Zn", "2h", 0.5, 0.5, 0.3042]], "relaxed_in": "r²SCAN", "starting_structure": "a calculated one from the Alexandria database"}, "ground_state": {"method": "r²SCAN", "program": "dft", "energy_above_hull_meV_per_atom": 20, "magnetic_order": "antiferromagnetic", "kind_of_order_is_decided_in_this_method": false}, "notes_on_the_results": {"notes": ["With 2% less and more volume (steps of 0.02 in ln V), and the shape and atoms relaxed, in the same magnetic order, the pressure changes by +2.35 and −2.16 GPa, which is a bulk modulus of 113 GPa. Each 1% of volume changes a by 0.32% and c by 0.35%.", "The integral of the spin density's size, which is 0.33 μB per atom, changes by −5.14% when squeezed and by +4.96% when stretched, so d ln m/d ln V is 2.53.", "The remaining notes are on the crystal's structure and ground state.", "The magnetic order is undecided, since the lowest states are too close to rank with confidence."]}, "run_times": {"this_property": ["r²SCAN relaxation in a fixed cell, 5 runs (20 atoms, 242 k-points, spin-polarised): from 33 s (1 step) to 92 s (2 steps) on 16 vCPUs, summing to 5.5 min."]}}